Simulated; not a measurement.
{"material": "amorphous In₉₀Sn₁₀ oxide", "family": "amorphous oxide semiconductors", "design": {"base": "In", "second": "Sn", "second_percent": 10, "third": null, "third_percent": 0, "fourth": null, "fourth_percent": 0}, "nominal_atomic_percent": {"In": 35.29, "O": 60.78, "Sn": 3.92}, "method": "One cell of this glass, which learned potentials quenched from the melt and DFT then relaxed. One cell's values scatter about the glass's. Springs kept the hot anions from pairing. So fast a quench leaves more disorder than a real glass has, and the composition may really crystallise or unmix. VASP then calculated the cells in r²SCAN+rVV10 at one k-point, without spin. A cell counts as relaxed if no force is over 0.15 eV/Å. A learned potential proposes how the ions follow a strain or a field, and directions in which it slides are pinned. That can leave one cell's modulus a fifth too high. The moduli are Voigt's averages, an upper bound. Neighbours are counted within 1.32 times the cation's usual distance to its three nearest anions, and their means are over the cations. The mean bond length averages each kind of bond's median. The formation energy is from the elements' crystals and molecules, whose runs had their own cutoff and k-meshes, with no correction. The electrons' responses are plain r²SCAN's. ε∞ is from our DFT code, by perturbation theory on a 3×3×3 mesh, with the cells as VASP had relaxed them. The ions' part of κ is VASP's, with Born charges from a finite field at one k-point. The spectrum is VASP's, of independent electrons on a 3×3×3 mesh, with the empty bands raised by HSE06's shift. Tauc's line is fitted where α is 30,000 to 200,000 per cm, and no gap is given where it ends well below the cells' lowest transitions. The index is at 633 nm, from our DFT code's ε∞, with that spectrum's dispersion.", "check_against_measurements": {"summary": "Against measurements on dense films and bulk glasses of oxides and oxynitrides, this method's mean error, and its root-mean-square error in a change, were: density 1% low and 5% (45 cases); Young's modulus 18% low and 21% (29 cases); index 1% high and 3% (34 cases); dielectric constant κ 3% low and 37% (76 cases); Tauc gap 13% low and 23% (31 cases, and 1 with no value). Over amorphous materials of all sorts, they were 1% high and 2% for 50 bond lengths, and 1% high and 13% for 53 coordination numbers. No formation energy or thermal conductivity was compared. Those cases had ε∞ from VASP's finite field at one k-point, so the index and κ with our DFT code's ε∞ haven't been compared with measurements.", "properties": {"density": {"bar": "met", "least_change_taken_as_resolved": "12%"}, "Young's modulus": {"bar": "missed, with an error in a change of 21% (23% among films), against a bar of 11% and 64% for predicting no change", "least_change_taken_as_resolved": "26%"}, "refractive index": {"bar": "missed, with an error in a change of 4.1% among films, against a bar of 3.5% and 19% for predicting no change", "least_change_taken_as_resolved": "7%"}, "dielectric constant κ": {"bar": "missed, with an error in a change of 37% (45% among films), against a bar of 15% and 90% for predicting no change", "least_change_taken_as_resolved": "57%"}, "mean bond length": {"bar": "missed, with an error in a change of 2.7% among films, against a bar of 2% and 22% for predicting no change", "least_change_taken_as_resolved": "4%"}, "mean coordination number": {"bar": "missed, with an error in a change of 13% (15% among films), against a bar of 10% and 69% for predicting no change", "least_change_taken_as_resolved": "17%"}}}, "atoms_in_the_cell": {"In": 36, "O": 62, "Sn": 4}, "density_g_per_cm3": 6.86, "youngs_modulus_gpa": 110.771, "mean_coordination": 5.675, "mean_bond_length_angstrom": 2.149, "formation_energy_ev_per_atom": -1.784, "static_dielectric_constant": 16.301, "refractive_index": 2.192, "bulk_modulus_gpa": 116.448, "shear_modulus_gpa": 41.287, "electronic_dielectric_constant": 4.495, "hse06_gap_between_levels_at_gamma_ev": 2.189, "failures": [], "structure_from_the_learned_potential": {"cubic_cell_side_angstrom": 11.083, "positions_angstrom": {"In": [[7.586, 7.411, 0.641], [4.938, 10.447, 0.99], [3.468, 3.962, 5.349], [5.58, 2.839, 3.135], [0.908, 1.225, 7.14], [4.679, 5.763, 2.167], [8.959, 10.44, 6.447], [3.683, 0.331, 3.959], [8.481, 4.647, 9.598], [6.722, 5.973, 5.03], [8.286, 1.827, 0.758], [8.461, 4.862, 2.848], [9.788, 10.234, 9.759], [2.512, 7.142, 7.672], [4.129, 8.587, 4.397], [7.047, 9.328, 3.62], [8.504, 1.324, 3.834], [1.652, 6.248, 4.227], [0.29, 11.049, 2.15], [5.332, 2.456, 11.08], [2.017, 10.464, 10.052], [0.054, 4.991, 1.036], [0.128, 2.24, 9.985], [10.922, 7.277, 9.429], [7.617, 1.505, 8.701], [4.639, 7.833, 10.064], [2.727, 5.09, 10.211], [5.802, 1.447, 6.04], [4.445, 9.975, 7.543], [0.829, 4.265, 7.311], [9.958, 6.881, 6.213], [1.964, 7.857, 1.32], [5.629, 4.839, 8.269], [3.724, 2.054, 8.495], [1.202, 9.299, 5.747], [2.572, 2.095, 1.213]], "O": [[9.387, 6.21, 8.382], [4.216, 2.155, 4.7], [6.446, 0.743, 0.486], [2.346, 9.889, 4.059], [4.164, 1.125, 2.094], [1.748, 2.845, 8.635], [8.401, 8.713, 2.159], [5.068, 4.827, 4.133], [6.956, 6.156, 9.838], [10.011, 3.849, 10.711], [3.674, 6.506, 0.46], [8.585, 10.362, 4.458], [3.647, 1.134, 10.484], [3.012, 9.553, 0.652], [1.44, 1.483, 3.075], [5.135, 9.859, 3.003], [4.428, 3.754, 9.696], [8.597, 8.345, 6.764], [0.425, 0.337, 8.955], [5.866, 8.607, 0.426], [8.319, 10.625, 8.352], [10.423, 4.854, 5.93], [1.025, 6.526, 11.017], [2.335, 5.608, 6.11], [1.526, 2.803, 5.829], [4.038, 6.225, 8.78], [6.504, 1.218, 4.035], [0.145, 7.765, 4.7], [1.636, 3.7, 0.315], [9.287, 1.149, 10.199], [7.59, 3.018, 2.317], [3.158, 8.956, 8.981], [4.971, 10.561, 5.615], [7.234, 2.993, 10.332], [10.338, 2.759, 7.749], [6.035, 7.84, 4.64], [0.493, 7.937, 7.379], [10.398, 3.902, 2.691], [5.602, 0.947, 8.122], [3.247, 7.133, 3.128], [5.873, 8.665, 8.484], [9.507, 0.815, 2.114], [3.141, 8.498, 6.246], [1.298, 5.69, 8.7], [10.003, 2.251, 4.906], [10.993, 10.831, 6.069], [6.683, 6.204, 7.091], [7.755, 4.134, 4.873], [2.864, 0.396, 7.491], [4.708, 3.397, 6.981], [0.6, 6.482, 2.489], [2.099, 4.267, 3.642], [4.522, 3.688, 1.527], [8.736, 8.287, 9.988], [8.839, 6.614, 4.202], [1.029, 0.846, 0.396], [7.653, 3.684, 7.905], [0.27, 9.039, 2.125], [7.948, 1.493, 6.449], [6.729, 6.022, 2.104], [9.333, 6.255, 1.356], [0.338, 9.11, 10.305]], "Sn": [[0.548, 3.03, 4.015], [10.021, 7.68, 2.847], [8.958, 3.359, 6.334], [7.586, 7.605, 8.363]]}}, "structure_relaxed_by_dft": {"cubic_cell_side_angstrom": 11.067, "positions_angstrom": {"In": [[7.572, 7.392, 0.639], [4.939, 10.444, 0.976], [3.461, 3.954, 5.345], [5.57, 2.83, 3.131], [0.912, 1.222, 7.132], [4.655, 5.75, 2.162], [8.943, 10.431, 6.44], [3.674, 0.328, 3.952], [8.478, 4.644, 9.578], [6.702, 5.965, 5.024], [8.296, 1.848, 0.758], [8.437, 4.857, 2.843], [9.785, 10.22, 9.758], [2.505, 7.133, 7.663], [4.108, 8.565, 4.375], [7.023, 9.327, 3.616], [8.5, 1.31, 3.83], [1.63, 6.239, 4.225], [0.308, 11.034, 2.157], [5.338, 2.458, 0.0], [2.026, 10.454, 10.043], [0.046, 4.985, 1.039], [0.142, 2.242, 9.983], [10.904, 7.273, 9.423], [7.608, 1.493, 8.7], [4.63, 7.82, 10.056], [2.728, 5.073, 10.191], [5.799, 1.442, 6.032], [4.441, 9.953, 7.524], [0.825, 4.267, 7.303], [9.935, 6.875, 6.203], [1.952, 7.85, 1.314], [5.625, 4.829, 8.259], [3.727, 2.042, 8.484], [1.2, 9.291, 5.746], [2.579, 2.114, 1.229]], "O": [[9.382, 6.191, 8.355], [4.208, 2.15, 4.695], [6.46, 0.747, 0.48], [2.32, 9.88, 4.042], [4.173, 1.129, 2.091], [1.759, 2.845, 8.626], [8.375, 8.696, 2.157], [5.056, 4.817, 4.126], [6.941, 6.149, 9.827], [9.986, 3.834, 10.711], [3.666, 6.495, 0.453], [8.588, 10.329, 4.446], [3.655, 1.107, 10.468], [3.025, 9.53, 0.645], [1.452, 1.488, 3.085], [5.111, 9.838, 2.986], [4.423, 3.745, 9.684], [8.571, 8.341, 6.744], [0.43, 0.333, 8.943], [5.877, 8.612, 0.408], [8.311, 10.598, 8.355], [10.416, 4.849, 5.9], [1.019, 6.514, 11.006], [2.326, 5.602, 6.102], [1.526, 2.803, 5.825], [4.038, 6.213, 8.759], [6.499, 1.201, 4.029], [0.127, 7.772, 4.699], [1.621, 3.692, 0.309], [9.289, 1.149, 10.19], [7.564, 3.02, 2.308], [3.15, 8.937, 8.964], [4.976, 10.541, 5.602], [7.23, 3.001, 10.314], [10.322, 2.772, 7.751], [6.015, 7.824, 4.618], [0.486, 7.939, 7.378], [10.373, 3.887, 2.689], [5.598, 0.935, 8.116], [3.221, 7.117, 3.115], [5.862, 8.657, 8.472], [9.517, 0.832, 2.11], [3.139, 8.479, 6.229], [1.294, 5.681, 8.694], [9.992, 2.243, 4.908], [10.974, 10.824, 6.056], [6.673, 6.2, 7.081], [7.737, 4.119, 4.867], [2.863, 0.384, 7.467], [4.708, 3.385, 6.972], [0.574, 6.468, 2.495], [2.096, 4.263, 3.627], [4.487, 3.681, 1.521], [8.746, 8.267, 9.968], [8.814, 6.602, 4.201], [1.043, 0.853, 0.405], [7.637, 3.68, 7.886], [0.262, 9.027, 2.119], [7.945, 1.48, 6.444], [6.703, 6.007, 2.092], [9.306, 6.24, 1.341], [0.354, 9.1, 10.316]], "Sn": [[0.545, 3.031, 4.015], [9.996, 7.678, 2.85], [8.945, 3.356, 6.323], [7.575, 7.604, 8.349]]}}, "run_times": ["melt and quench on the learned potential PET-MAD-S 1.6, 6 runs (102 atoms): 3,365 to 5,942 s each on 16 vCPUs (AMD EPYC, Intel Xeon).", "r²SCAN response to a field in our DFT code, 4 runs (102 atoms): 28 to 34 s each on one H100."]}